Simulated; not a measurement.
{"molecule": "Zr(NH2)2(NMe2)2", "what": "How diamidobis(dimethylamido)zirconium ionises, takes up an electron and breaks into ions, in the gas", "formula": "C4H16N4Zr", "ligands": {"NH2": "amido", "NMe2": "dimethylamido"}, "about": "Each species is calculated as one molecule in vacuum, in its lowest form found. Molecules are chosen to fill series, and some have never been made.", "series": ["The ions of M(NH2)2(NMe2)2, in the gas", "The ions of Zr(NMe2)2X2, in the gas", "The ions of Zr(NH2)ₙ(NMe2)2, in the gas", "The ions of Zr(NH2)₄₋ₙ(NMe2)ₙ, in the gas", "The ions of Zr(NH2)2(NMe2)ₙ, in the gas", "Ions by the loss of NH2 from M(NH2)2(NMe2)2, in the gas", "Ions by the loss of X from Zr(NMe2)2X2, in the gas", "Ions by the loss of NH2 from Zr(NH2)₄₋ₙ(NMe2)ₙ, in the gas", "Ions by the loss of NH2 from Zr(NH2)2(NMe2)ₙ, in the gas", "Ions by the loss of NMe2 from M(NH2)2(NMe2)2, in the gas", "Ions by the loss of NMe2 from Zr(NMe2)2X2, in the gas", "Ions by the loss of NMe2 from Zr(NH2)ₙ(NMe2)2, in the gas", "Ions by the loss of NMe2 from Zr(NH2)₄₋ₙ(NMe2)ₙ, in the gas"], "method": {"program": "PySCF 2.15.1, with density fitting. Our own code converges most of its orbitals, by direct minimisation, moves the atoms, and does some of its sums in a faster order.", "structures": "Relaxed in ωB97X-D3(BJ) and def2-TZVP (def2-SVP on C and H past 12 atoms), with core potentials beyond Kr, and with diffuse s and p functions for an anion. Differences of its forces gave the harmonic vibrations. Hirshfeld's charges and spins rest on spherical, spin-restricted Hartree–Fock atoms in their ground configurations, with fractional fillings.", "search": "A neutral's shapes, conformers and spins were searched with the learned potential OrbMol-v2, and then with DFT. Each ion was relaxed in its likely spins, first in def2-SVP, from the neutral's structure, from forms that the potential proposed and, with up to 8 atoms, from stretched and bent ones. NMe2⁺ also started with a hydrogen moved on to the radical's N, O or S. An ion is given in the lowest form that any start reached, even if its bonds changed. Other isomers weren't searched for, and may lie lower.", "energies": "Differences of single points on those structures, with all electrons and scalar relativity (X2C), in x2c-TZVPPall with diffuse s, p and d functions (on H, x2c-TZVPall with a diffuse s). Each electronic state is the lowest found in ωB97X-D3(BJ), and the other methods start from it. Open shells are unrestricted, and so is a singlet where that was found to lower it. The main method is ωB97M-V, whose VV10 term is added after convergence, and B2GP-PLYP is a double hybrid. Each species has the spin that is lowest in ωB97M-V, unless all three other functionals put another lower. PBE0, and r²SCAN more so, tend to spread a hole or an extra electron too widely, which makes such ions too stable. An anion counts only if it holds its electron, in ωB97M-V and at its own structure, since the energy of one that doesn't depends on the basis.", "shared_terms": "Every method's value includes the same spin–orbit shift, from two-component X2C with Boettger's screening, in a split-valence basis, with 30% exact and 70% non-collinear Slater exchange, whose spin part is scaled where a transition metal's spin would otherwise change. In tests that scaling itself lowered a state by up to 0.14 eV (2% of an ionisation energy), and which states had it isn't recorded. The shift can also miss much of a degenerate level's lowering, which matters most in small radicals of heavy metals. Adiabatic values and thresholds are for 0 K, with the same unscaled zero-point energies. Vertical ones have none. An affinity is positive where the anion lies below the neutral.", "neutrals_whose_search_was_refined_in_PBE0-D3(BJ)_in_dft": ["Zr(NH2)2(NMe2)2", "Zr(NH2)(NMe2)2", "NH2", "Zr(NH2)2(NMe2)", "NMe2"]}, "checks_against_measurements": ["On 24 measured vertical ionisation energies of transition metals' compounds (d⁰ and d¹⁰ halides and oxides, metallocenes and two carbonyls), ωB97M-V is off by a mean of 0.22 eV (2.3%), which passes the limit of 5% that was set beforehand, as do its trends. It had no case like this one, so this counts as unchecked.", "On 23 measured adiabatic ionisation energies of transition metals' compounds (small oxides, carbonyls, Cp compounds and three monofluorides), ωB97M-V is off by a mean of 0.22 eV (2.9%), which passes the limit of 5% that was set beforehand, as do its trends. It had no case like this one, so this counts as unchecked.", "On 36 measured adiabatic electron affinities of transition metals' compounds (mostly oxides and carbonyls, with only two halides), ωB97M-V is off by a mean of 0.20 eV (9.8%), which passes the limit of 12% that was set beforehand, as do its trends. It had no case like this one, so this counts as unchecked.", "On 14 measured vertical detachment energies (two thirds of them of metal halides' closed-shell anions), ωB97M-V is off by a mean of 0.13 eV (2.7%), but that is too few to judge. It gave no value for 1 more. Its mean signed error is -2.0%, and its largest is 0.22 eV. Its differences between related molecules are 17% off, and 5 of the 5 that are clearly not zero have the right sign. The other methods' mean errors are PBE0-D3(BJ) 11.1% on 14, r²SCAN-D4 15.0% on 14, B2GP-PLYP-D3(BJ) 5.4% on 14, CCSD(T) 1.2% on 14.", "On 16 measured thresholds of dissociative ionisation (of halomethanes, three hydrides and three carbonyls), ωB97M-V is off by a mean of 0.25 eV (2.1%), which passes the limit of 3% that was set beforehand, as do its trends. It had no case like this one, so this counts as unchecked.", "Vertical affinities and the other thresholds have no check of their own."], "check_of_the_search": "120 of these molecules, of up to 25 atoms, were drawn at random and calculated again from other starts, with twice the search. Of 63 main-group ones, 59 kept their ionisation energies and adiabatic affinity within 0.05 eV (about 0.5% of an ionisation energy), and in 1 a value changed by over 0.2 eV or only one search found the ion. Of 57 with a transition metal, 54 kept their ionisation energies and adiabatic affinity within 0.05 eV (about 0.5% of an ionisation energy), and in none a value changed by over 0.2 eV or only one search found the ion.", "check_in_a_second_code": "Psi4 1.11 repeated ωB97M-V's single points for 56 small molecules drawn at random, from its own first guess and with no search for the electronic state. Of 99 adiabatic ionisation energies and affinities, 88 agree within 0.02 eV (about 0.2% of an ionisation energy, or 1% of an affinity), and 9 differ by over 0.1 eV. In 8 of those Psi4's total energies are the higher, as they would be if it stopped in a higher state. The median difference is 0.3 meV. ", "doubts": ["Some of these results are doubtful; see the notes after them."], "ionisation": {"vertical_ionisation_energy": {"eV": {"ωB97M-V": 7.81, "PBE0-D3(BJ)": 7.45, "r²SCAN-D4": 7.17, "B2GP-PLYP-D3(BJ)": 7.79}, "agreement": "They agree on its sign, and span 0.64 eV (8% of ωB97M-V's).", "of_which_eV": {"spin–orbit": 0.0}}, "adiabatic_ionisation_energy": {"eV": {"ωB97M-V": 6.97, "PBE0-D3(BJ)": 6.74, "r²SCAN-D4": 6.63, "B2GP-PLYP-D3(BJ)": 6.93}, "agreement": "They agree on its sign, and span 0.34 eV (5% of ωB97M-V's).", "of_which_eV": {"zero-point": 0.0, "spin–orbit": 0.0}}, "the_ion's_relaxation_from_the_neutral's_structure_in_ωB97M-V_eV": -0.84, "the_orbital_that_is_emptied_in_ωB97M-V": {"percent_on": {"N 2p": 72, "H 1s": 17, "Zr 4d": 7}, "rms_radius_Å": 1.7, "without_that_electron_it_is_a": "doublet"}}, "attachment": {"adiabatic_electron_affinity": {"eV": {"ωB97M-V": -0.51, "PBE0-D3(BJ)": -0.45, "r²SCAN-D4": -0.39, "B2GP-PLYP-D3(BJ)": -0.58}, "agreement": "They agree on its sign, and span 0.19 eV (37% of ωB97M-V's).", "of_which_eV": {"zero-point": 0.13, "spin–orbit": 0.0}}, "anion's_vertical_detachment_energy": {"eV": {"ωB97M-V": 0.18, "PBE0-D3(BJ)": 0.25, "r²SCAN-D4": 0.28, "B2GP-PLYP-D3(BJ)": 0.13}, "agreement": "They agree on its sign, and span 0.15 eV (83% of ωB97M-V's).", "of_which_eV": {"spin–orbit": 0.0}}, "the_extra_electron's_orbital_in_the_relaxed_anion_in_ωB97M-V": {"percent_on": {"Zr 4d": 68, "Zr 5s": 17, "beyond the free atoms' filled and partly filled shells": 5}, "rms_radius_Å": 2.1, "without_that_electron_it_is_a": "singlet"}, "notes": ["At the neutral's structure, Zr(NH2)2(NMe2)2⁻ isn't bound in these calculations, so no vertical affinity is given.", "In ωB97M-V the anion lies above the neutral and a free electron, so it's at best metastable."]}, "breaking": {"a_threshold_is": "The least energy that an electron has to bring, for two parts at rest in their lowest forms. An ion can appear later than that, since no barrier or rate of breaking is calculated, and attachment happens only at the molecule's resonances, which aren't calculated either. A negative threshold means that the step gives out energy. To break a bond into neutrals or an ion pair, an electron usually has to excite the molecule first, which can take several eV more than the energy given. Only the breaks that are listed were calculated, and another, such as one within a ligand or the loss of H2 or HX, may need less.", "breaks": [{"parts": [{"species": "Zr(NH2)(NMe2)2", "name": "amidobis(dimethylamido)zirconium", "spins": {"Zr(NH2)(NMe2)2": "doublet", "Zr(NH2)(NMe2)2⁺": "singlet", "Zr(NH2)(NMe2)2⁻": "singlet"}, "in_ωB97M-V_eV": {"adiabatic ionisation energy": 5.34, "adiabatic electron affinity": 0.08}}, {"species": "NH2", "name": "amino radical", "spins": {"NH2": "doublet", "NH2⁺": "triplet", "NH2⁻": "singlet"}, "in_ωB97M-V_eV": {"adiabatic ionisation energy": 11.11, "adiabatic electron affinity": 0.67}}], "thresholds": [{"bond dissociation energy at 0 K": "Zr(NH2)2(NMe2)2 → Zr(NH2)(NMe2)2 + NH2", "eV": {"ωB97M-V": 4.28, "PBE0-D3(BJ)": 4.09, "r²SCAN-D4": 4.01, "B2GP-PLYP-D3(BJ)": 4.25}, "agreement": "They agree on its sign, and span 0.27 eV (6% of ωB97M-V's).", "of_which_eV": {"zero-point": -0.15, "spin–orbit": 0.0}}, {"dissociative ionisation": "e⁻ + Zr(NH2)2(NMe2)2 → Zr(NH2)(NMe2)2⁺ + NH2 + 2 e⁻", "eV": {"ωB97M-V": 9.62, "PBE0-D3(BJ)": 9.42, "r²SCAN-D4": 9.38, "B2GP-PLYP-D3(BJ)": 9.54}, "agreement": "They agree on its sign, and span 0.24 eV (2% of ωB97M-V's).", "of_which_eV": {"zero-point": -0.08, "spin–orbit": 0.0}, "dissociation_energy_of_Zr(NH2)2(NMe2)2⁺_into_these_in_ωB97M-V_eV": 2.65}, {"dissociative ionisation": "e⁻ + Zr(NH2)2(NMe2)2 → Zr(NH2)(NMe2)2 + NH2⁺ + 2 e⁻", "eV": {"ωB97M-V": 15.39, "PBE0-D3(BJ)": 15.18, "r²SCAN-D4": 15.09, "B2GP-PLYP-D3(BJ)": 15.33}, "agreement": "They agree on its sign, and span 0.30 eV (2% of ωB97M-V's).", "of_which_eV": {"zero-point": -0.21, "spin–orbit": 0.0}, "dissociation_energy_of_Zr(NH2)2(NMe2)2⁺_into_these_in_ωB97M-V_eV": 8.42}, {"dissociative attachment": "e⁻ + Zr(NH2)2(NMe2)2 → Zr(NH2)(NMe2)2⁻ + NH2", "eV": {"ωB97M-V": 4.2, "PBE0-D3(BJ)": 4.08, "r²SCAN-D4": 4.01, "B2GP-PLYP-D3(BJ)": 4.08}, "agreement": "They agree on its sign, and span 0.19 eV (5% of ωB97M-V's).", "of_which_eV": {"zero-point": -0.24, "spin–orbit": 0.0}, "dissociation_energy_of_Zr(NH2)2(NMe2)2⁻_into_these_in_ωB97M-V_eV": 3.69}, {"dissociative attachment": "e⁻ + Zr(NH2)2(NMe2)2 → Zr(NH2)(NMe2)2 + NH2⁻", "eV": {"ωB97M-V": 3.61, "PBE0-D3(BJ)": 3.55, "r²SCAN-D4": 3.48, "B2GP-PLYP-D3(BJ)": 3.61}, "agreement": "They agree on its sign, and span 0.13 eV (4% of ωB97M-V's).", "of_which_eV": {"zero-point": -0.16, "spin–orbit": 0.0}, "dissociation_energy_of_Zr(NH2)2(NMe2)2⁻_into_these_in_ωB97M-V_eV": 3.1}, {"ion pair": "e⁻ + Zr(NH2)2(NMe2)2 → Zr(NH2)(NMe2)2⁺ + NH2⁻ + e⁻", "eV": {"ωB97M-V": 8.95, "PBE0-D3(BJ)": 8.88, "r²SCAN-D4": 8.85, "B2GP-PLYP-D3(BJ)": 8.9}, "agreement": "They agree on its sign, and span 0.10 eV (1% of ωB97M-V's).", "of_which_eV": {"zero-point": -0.09, "spin–orbit": 0.0}}]}, {"parts": [{"species": "Zr(NH2)2(NMe2)", "name": "diamido(dimethylamido)zirconium", "spins": {"Zr(NH2)2(NMe2)": "doublet", "Zr(NH2)2(NMe2)⁺": "singlet", "Zr(NH2)2(NMe2)⁻": "singlet"}, "in_ωB97M-V_eV": {"adiabatic ionisation energy": 5.5, "adiabatic electron affinity": 0.1}}, {"species": "NMe2", "name": "dimethylaminyl radical", "spins": {"NMe2": "doublet", "NMe2⁺": "singlet", "NMe2⁻": "singlet"}, "in_ωB97M-V_eV": {"adiabatic ionisation energy, to NMe2⁺ (rearranged)": 5.76, "adiabatic electron affinity": 0.47}, "notes": ["NMe2⁺ has 1 stretched or broken C–H bond (1.97 Å) and 1 new N–H contact at a bonding distance (1.02 Å).", "In the search's def2-SVP, the lowest form with the neutral's bonds is a triplet 3.2 eV higher, which may not be a minimum."]}], "thresholds": [{"bond dissociation energy at 0 K": "Zr(NH2)2(NMe2)2 → Zr(NH2)2(NMe2) + NMe2", "eV": {"ωB97M-V": 3.73, "PBE0-D3(BJ)": 3.56, "r²SCAN-D4": 3.46, "B2GP-PLYP-D3(BJ)": 3.82}, "agreement": "They agree on its sign, and span 0.36 eV (10% of ωB97M-V's).", "of_which_eV": {"zero-point": -0.13, "spin–orbit": 0.0}}, {"dissociative ionisation": "e⁻ + Zr(NH2)2(NMe2)2 → Zr(NH2)2(NMe2)⁺ + NMe2 + 2 e⁻", "eV": {"ωB97M-V": 9.23, "PBE0-D3(BJ)": 9.06, "r²SCAN-D4": 8.99, "B2GP-PLYP-D3(BJ)": 9.3}, "agreement": "They agree on its sign, and span 0.31 eV (3% of ωB97M-V's).", "of_which_eV": {"zero-point": -0.05, "spin–orbit": 0.0}, "dissociation_energy_of_Zr(NH2)2(NMe2)2⁺_into_these_in_ωB97M-V_eV": 2.26}, {"dissociative ionisation": "e⁻ + Zr(NH2)2(NMe2)2 → Zr(NH2)2(NMe2) + NMe2⁺ (rearranged) + 2 e⁻", "eV": {"ωB97M-V": 9.48, "PBE0-D3(BJ)": 9.45, "r²SCAN-D4": 9.45, "B2GP-PLYP-D3(BJ)": 9.55}, "agreement": "They agree on its sign, and span 0.10 eV (1% of ωB97M-V's).", "of_which_eV": {"zero-point": 0.02, "spin–orbit": 0.0}, "dissociation_energy_of_Zr(NH2)2(NMe2)2⁺_into_these_in_ωB97M-V_eV": 2.52}, {"dissociative attachment": "e⁻ + Zr(NH2)2(NMe2)2 → Zr(NH2)2(NMe2)⁻ + NMe2", "eV": {"ωB97M-V": 3.63, "PBE0-D3(BJ)": 3.53, "r²SCAN-D4": 3.45, "B2GP-PLYP-D3(BJ)": 3.62}, "agreement": "They agree on its sign, and span 0.18 eV (5% of ωB97M-V's).", "of_which_eV": {"zero-point": -0.21, "spin–orbit": 0.0}, "dissociation_energy_of_Zr(NH2)2(NMe2)2⁻_into_these_in_ωB97M-V_eV": 3.12}, {"dissociative attachment": "e⁻ + Zr(NH2)2(NMe2)2 → Zr(NH2)2(NMe2) + NMe2⁻", "eV": {"ωB97M-V": 3.26, "PBE0-D3(BJ)": 3.16, "r²SCAN-D4": 3.06, "B2GP-PLYP-D3(BJ)": 3.35}, "agreement": "They agree on its sign, and span 0.29 eV (9% of ωB97M-V's).", "of_which_eV": {"zero-point": -0.2, "spin–orbit": 0.0}, "dissociation_energy_of_Zr(NH2)2(NMe2)2⁻_into_these_in_ωB97M-V_eV": 2.75}, {"ion pair": "e⁻ + Zr(NH2)2(NMe2)2 → Zr(NH2)2(NMe2)⁺ + NMe2⁻ + e⁻", "eV": {"ωB97M-V": 8.76, "PBE0-D3(BJ)": 8.66, "r²SCAN-D4": 8.59, "B2GP-PLYP-D3(BJ)": 8.83}, "agreement": "They agree on its sign, and span 0.24 eV (3% of ωB97M-V's).", "of_which_eV": {"zero-point": -0.13, "spin–orbit": 0.0}}]}], "notes": ["In ωB97M-V the lowest dissociative ionisation here is e⁻ + Zr(NH2)2(NMe2)2 → Zr(NH2)2(NMe2)⁺ + NMe2 + 2 e⁻, at 9.23 eV. It's the lowest in the other methods too.", "In ωB97M-V the lowest dissociative attachment here is e⁻ + Zr(NH2)2(NMe2)2 → Zr(NH2)2(NMe2) + NMe2⁻, at 3.26 eV. It's the lowest in the other methods too."]}, "structures": [{"species": "Zr(NH2)2(NMe2)2", "spin": "singlet", "in_ωB97X-D3(BJ)": {"parts": [{"part": "Zr", "count": 1, "Hirshfeld_charge_e": 0.7}, {"part": "NH2", "count": 2, "distances_Å": {"Zr–N": 2.06}, "Hirshfeld_charge_e": -0.2}, {"part": "NMe2", "count": 2, "distances_Å": {"Zr–N": 2.039}, "Hirshfeld_charge_e": -0.15}], "angles_degrees": {"N–Zr–N": [107, 109, 110, 112]}, "zero_point_energy_eV": 5.779, "atoms_Å": "Zr 0.000 0.000 0.000; N -0.292 -0.312 -2.015; H -1.188 -0.319 -2.486; H 0.416 -0.617 -2.670; N -1.705 -0.527 1.044; H -2.365 0.129 1.442; H -2.005 -1.461 1.294; C 1.364 -2.543 0.499; N 1.611 -1.116 0.563; C 2.916 -0.774 1.080; H 0.359 -2.745 0.080; H 1.403 -3.023 1.497; H 2.090 -3.064 -0.156; H 3.069 -1.162 2.108; H 3.040 0.320 1.111; H 3.730 -1.186 0.451; C 0.481 3.148 -0.476; N 0.386 1.963 0.345; C 0.626 2.205 1.756; H 0.292 2.893 -1.529; H 1.486 3.611 -0.411; H -0.254 3.919 -0.172; H -0.104 2.917 2.190; H 0.539 1.264 2.334; H 1.642 2.606 1.945"}}, {"species": "Zr(NH2)2(NMe2)2⁺", "spin": "doublet", "⟨S²⟩_in_ωB97M-V": 0.76, "starts_relaxed": {"by the learned potential": 36, "by DFT": 3}, "in_ωB97X-D3(BJ)": {"parts": [{"part": "Zr", "count": 1, "Hirshfeld_charge_e": 0.8, "Hirshfeld_spin": -0.01}, {"part": "NH2", "count": 2, "distances_Å": {"Zr–N": 2.016}, "Hirshfeld_charge_e": -0.11, "Hirshfeld_spin": 0.01}, {"part": "NMe2", "count": 1, "distances_Å": {"Zr–N": 2.253}, "Hirshfeld_charge_e": 0.39, "Hirshfeld_spin": 0.92}, {"part": "NMe2", "count": 1, "distances_Å": {"Zr–N": 1.989}, "Hirshfeld_charge_e": 0.03, "Hirshfeld_spin": 0.08}], "angles_degrees": {"N–Zr–N": [96, 103, 104, 116, 117]}, "zero_point_energy_eV": 5.778, "atoms_Å": "Zr 0.000 0.000 0.000; N -1.087 -1.653 -0.389; H -0.788 -2.619 -0.318; H -2.077 -1.657 -0.617; N -1.045 1.675 0.410; H -0.738 2.485 0.937; H -2.031 1.804 0.201; C 1.156 1.765 -2.532; N 0.975 0.445 -1.982; C 1.533 -0.627 -2.768; H 0.776 1.799 -3.569; H 2.236 2.000 -2.577; H 0.636 2.515 -1.923; H 1.471 -1.583 -2.232; H 0.965 -0.718 -3.713; H 2.582 -0.408 -3.033; C 2.365 -1.549 1.155; N 1.694 -0.266 1.007; C 2.366 0.849 1.661; H 2.440 -1.843 2.216; H 1.804 -2.341 0.630; H 3.385 -1.517 0.733; H 1.813 1.788 1.486; H 3.390 0.984 1.270; H 2.429 0.698 2.752"}}, {"species": "Zr(NH2)2(NMe2)2⁻", "spin": "doublet", "⟨S²⟩_in_ωB97M-V": 0.75, "starts_relaxed": {"by the learned potential": 36, "by DFT": 3}, "in_ωB97X-D3(BJ)": {"parts": [{"part": "Zr", "count": 1, "Hirshfeld_charge_e": 0.45, "Hirshfeld_spin": 0.76}, {"part": "NH2", "count": 2, "distances_Å": {"Zr–N": 2.127}, "Hirshfeld_charge_e": -0.34, "Hirshfeld_spin": 0.05}, {"part": "NMe2", "count": 2, "distances_Å": {"Zr–N": 2.125}, "Hirshfeld_charge_e": -0.39, "Hirshfeld_spin": 0.07}], "angles_degrees": {"N–Zr–N": [96, 98, 110, 130]}, "zero_point_energy_eV": 5.651, "atoms_Å": "Zr 0.000 0.000 0.000; N -0.224 -0.595 -2.030; H 0.249 -1.431 -2.359; H -0.824 -0.258 -2.769; N -1.879 -0.098 0.992; H -2.309 0.756 1.334; H -2.535 -0.855 1.120; C 2.156 -2.128 1.255; N 1.801 -1.071 0.357; C 2.947 -0.522 -0.320; H 1.256 -2.507 1.770; H 2.879 -1.805 2.044; H 2.632 -2.997 0.739; H 3.712 -0.113 0.383; H 2.644 0.311 -0.982; H 3.471 -1.267 -0.965; C 0.918 1.807 2.229; N 0.597 1.865 0.826; C 0.904 3.141 0.252; H 0.697 0.802 2.634; H 0.332 2.533 2.841; H 1.996 2.009 2.436; H 1.983 3.414 0.351; H 0.663 3.140 -0.825; H 0.330 3.978 0.718"}}], "notes_on_the_results": {"doubts": ["Zr(NH2)2(NMe2)2⁻ holds its electron so weakly that more diffuse functions might bind it markedly more."]}, "run_times": ["ωB97X-D3(BJ) relaxations of a neutral species, with its vibrations, and its single points in four functionals and with spin–orbit coupling, and its ions at that structure, its Hartree–Fock orbitals and its dipole in small fields, in PySCF (25 atoms): 1,092 s on 16 vCPUs (AMD EPYC).", "search over the ions' shapes, conformers and spins, with the learned potential OrbMol-v2, 5 runs (3 to 25 atoms): 16 to 306 s each on 4 vCPUs (AMD EPYC).", "ωB97X-D3(BJ) relaxations of a cation, with its vibrations, and its single points in four functionals and with spin–orbit coupling, in PySCF (25 atoms): 1,734 s on 16 vCPUs (AMD EPYC).", "ωB97X-D3(BJ) relaxations of an anion, with its vibrations, and its single points in four functionals and with spin–orbit coupling, in PySCF (25 atoms): 2,730 s on 16 vCPUs (AMD EPYC).", "ωB97X-D3(BJ) relaxations of a neutral species, with its vibrations, and its single points in four functionals and with spin–orbit coupling, and its ions at that structure, its Hartree–Fock orbitals and its dipole in small fields, in PySCF, 2 runs (16 to 22 atoms): 1,166 to 3,223 s each on 8 vCPUs (AMD EPYC).", "ωB97X-D3(BJ) relaxations of a cation, with its vibrations, and its single points in four functionals and with spin–orbit coupling, in PySCF, 2 runs (16 to 22 atoms): 674 to 1,348 s each on 8 vCPUs (AMD EPYC, Intel Xeon).", "ωB97X-D3(BJ) relaxations of an anion, with its vibrations, and its single points in four functionals and with spin–orbit coupling, in PySCF, 2 runs (16 to 22 atoms): 982 to 2,796 s each on 8 vCPUs (AMD EPYC).", "ωB97X-D3(BJ) relaxations of a neutral species, with its vibrations, and its single points in four functionals and with spin–orbit coupling, and its ions at that structure, its Hartree–Fock orbitals and its dipole in small fields, in PySCF, 2 runs (3 to 9 atoms): 36 to 333 s each on 4 vCPUs (AMD EPYC).", "ωB97X-D3(BJ) relaxations of a cation, with its vibrations, and its single points in four functionals and with spin–orbit coupling, in PySCF, 2 runs (3 to 9 atoms): 22 to 185 s each on 4 vCPUs (AMD EPYC, Intel Xeon).", "ωB97X-D3(BJ) relaxations of an anion, with its vibrations, and its single points in four functionals and with spin–orbit coupling, in PySCF, 2 runs (3 to 9 atoms): 26 to 236 s each on 4 vCPUs (AMD EPYC)."]}